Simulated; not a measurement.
{"material": "ZrO2 with Sc on 6.25% of the cation sites and H on 3.12% of the anion sites, stress-free", "series": ["ZrO2 with 2 Sc on cation sites and 2 X on anion sites, in a cell of 32 formula units, stress-free: the element X changes", "Fluorite oxides with 2 Sc on cation sites and 2 H on anion sites, in a cell of 32 formula units, stress-free: the host changes", "ZrO2 with 2 X on cation sites and 2 H on anion sites, in a cell of 32 formula units, stress-free: the element X changes", "ZrO2 with n Sc on cation sites and n H on anion sites, in a cell of 32 formula units, stress-free: the number n changes"], "method": "Plane-wave PAW DFT in our DFT code, with static nuclei, in a neutral periodic cell of 32 formula units, Zr30Sc2O62H2. Structures were searched with the learned potential PET-MAD, which also proposed the steps, and relaxed on r²SCAN+rVV10's forces at the k-point (¼, ¼, ¼). Values in r²SCAN, PBEsol and LDA are each relaxed again in that functional, on its own lattice, and HSE06's are single points on the r²SCAN+rVV10 structures. Energies, gaps and charges are taken on four k-points that include Γ, after a search for lower electronic states, which also tries spin in the main method, and in the others if the gap is narrow. A gap is between the last filled and the first empty level there, a defect's included. The smooth cutoff is centred at 570 eV, or 510 eV in HSE06. The cell's edges are free and its angles held. The polar phase's long axis is a, its polar and spacer layers alternate along b, and its polar axis is c. Space groups are those of the pure oxides. The starting state was tested for a plateau by relaxing its atoms further, towards 0.001 eV/Å, and then its cell if they moved, and any fall of over 0.5 meV per formula unit was kept. The reversed states and any minimum on a route weren't tested so. The cations are in one fixed quasi-random arrangement. Coordinations are Hoppe's effective ones, with their weighted bond lengths. The dopants' and vacancies' sites aren't searched again in the reversed state, so it can differ in energy. Uniform reversal is a climbing elastic band on which the rows of anions along c are held in step, as is the ions' net shift along a and b. The atoms are otherwise free. A barrier is its top over the starting state. That top wasn't tested for a second unstable direction, so a lower way may lie beside it. The polarisation is half the charge that a reversal moves along c, by Berry phases. Those phases, and the images' and the reversed state's energies, are at (¼, ¼, ¼). The steepest slope is the field along c at which the band's own path would run downhill throughout. Nothing is relaxed in a field, so it only estimates the intrinsic coercive field. Real films switch by nuclei and moving walls, at lower fields. The free path holds no atoms, and its barrier depends on the cell's size. It was searched with PET-MAD, on which its way between the saddles rests. The other methods have only the saddle that is highest in the main one.", "known_errors": ["The checks against measurements give mean differences, for r²SCAN+rVV10 unless another method is named. Our marks were set beforehand. A value's is in brackets, and changes between compositions or stresses have to be within 50% of their size, with 80% going the right way.", "The polarisation by the tetragonal route, against spontaneous ones inferred from Y-doped HfO2 films: 12% off on 3 values (mark 20%). This met our marks.", "That polarisation, against √3 times the remanent one of (111) HfO2 films with Ce, Y or Zr: 2.1 times as large on 5 values (mark 20%); the changes are 46% off; 2 of 2 go the right way. This missed our marks. A remanent value counts only the part of a film that is polar and switches.", "The steepest slope of a uniform reversal's energy against its polarisation, on the route where it's least, against the coercive fields along c of (111) HfO2 films with Ce, Y or Zr: 7.7 times as large on 5 values (mark 50%). This missed our marks. Films switch by nuclei and moving walls.", "Barriers have no measured values. Other dopants weren't checked, nor the effects of vacancies or strain.", "VASP's r²SCAN+rVV10 differs by 4% on 22 barriers (of 74 meV per formula unit on average).", "In undoped crystals, on 24 barriers (of 106 meV per formula unit on average), the differences from the RPA are 5% for r²SCAN+rVV10, 7% for r²SCAN, 5% for PBEsol, 9% for LDA and 12% for HSE06.", "The free path is searched twice, the second time harder, and the lower sound one is kept. ", "Our DFT code warns that the Berry phases' mesh is coarse, but 2×2×4 k-points changed 15 polarisations by 0.3% at most.", "Another quasi-random arrangement of the dopants changed 48 uniform barriers by 11% on average, and 37 meV per formula unit at most."], "doubts": ["Some of these results are doubtful; see the notes after them."], "starting_state": {"r²SCAN+rVV10": {"a_b_c_A": [5.259, 5.056, 5.085], "volume_per_cation_site_A3": 33.81, "by_element": {"Sc": {"coordination": 6.9, "bond_A": 2.154, "bader_charge_e": 2.11}, "Zr": {"coordination": 6.7, "bond_A": 2.144, "bader_charge_e": 2.68}, "O": {"coordination": 3.4, "bond_A": 2.142, "bader_charge_e": -1.35}, "H": {"coordination": 3.0, "bond_A": 2.194, "bader_charge_e": -0.65}}, "mean_anion_shifts_from_fluorite_A": {"tetragonal_along_a": 0.353, "polar_along_c": 0.282, "antipolar_along_c": 0.278}}, "gap_eV": {"r²SCAN+rVV10": 4.33, "HSE06": 5.4}}, "uniform_reversal": {"by the tetragonal structure": {"motion": "The threefold oxygens go back through their fluorite sites, and the same layers end polar.", "barrier_meV_per_formula_unit": {"r²SCAN+rVV10": 40.4, "r²SCAN": 40.0, "PBEsol": 39.3, "LDA": 35.7, "HSE06": 39.9}, "polarisation_uC_per_cm2": {"r²SCAN+rVV10": 51.0, "r²SCAN": 49.3, "PBEsol": 51.7, "LDA": 53.5}, "steepest_slope_as_a_field_there_and_back_MV_per_cm": {"r²SCAN+rVV10": [10.5, 9.6], "r²SCAN": [10.2, 9.1], "PBEsol": [10.3, 9.4], "LDA": [10.3, 9.4]}, "reversed_state's_energy_meV_per_formula_unit": {"r²SCAN+rVV10": 6.0, "r²SCAN": 6.0, "PBEsol": 5.9, "LDA": 6.0}, "r²SCAN+rVV10": {"tetragonal_minimum": "yes", "anions'_mean_travel_against_the_cations_A": 0.565, "effective_charge_of_an_anion_over_that_travel_e": -1.9, "images": {"charge_switched_uC_per_cm2": [0.0, 7.0, 13.7, 20.8, 28.3, 38.1, 50.3, 62.9, 74.4, 81.1, 88.0, 94.8, 102.0], "energy_meV_per_formula_unit": [0.0, 6.5, 20.5, 33.9, 38.9, 33.4, 27.2, 34.0, 40.4, 36.8, 25.5, 12.3, 6.0], "largest_force_left_eV_per_A": 0.07}}, "top": {"r²SCAN+rVV10": {"a_b_c_A": [5.229, 5.081, 5.091], "volume_per_cation_site_A3": 33.82, "by_element": {"Sc": {"coordination": 6.6, "bond_A": 2.139, "bader_charge_e": 2.11}, "Zr": {"coordination": 6.4, "bond_A": 2.137, "bader_charge_e": 2.69}, "O": {"coordination": 3.2, "bond_A": 2.137, "bader_charge_e": -1.35}, "H": {"coordination": 2.7, "bond_A": 2.148, "bader_charge_e": -0.64}}, "mean_anion_shifts_from_fluorite_A": {"tetragonal_along_a": 0.3, "polar_along_c": -0.124, "antipolar_along_c": -0.099}}, "gap_eV": {"r²SCAN+rVV10": 4.48, "HSE06": 5.51}}}, "with the layers changing roles": {"motion": "The spacer layers turn polar as the polar ones turn into spacers. Halfway is the Pbcn structure, or the tetragonal one where the antipolar shift vanishes.", "barrier_meV_per_formula_unit": {"r²SCAN+rVV10": 119.3, "r²SCAN": 90.1, "HSE06": 72.7}, "HSE06_along_the_band": {"about": "The r²SCAN+rVV10 top is image 7, where the start is 0. HSE06 was run on each inner image whose r²SCAN+rVV10 energy over the start is positive and exceeds 80% of HSE06's at that top, and its highest counts as its top. Its own path wasn't relaxed.", "energy_by_image_meV_per_formula_unit": {"3": 48.5, "4": 64.7, "5": 71.2, "6": 67.6, "7": 58.4, "8": 72.7, "9": 69.3, "10": 47.4}}, "another_way": "In r²SCAN+rVV10 this band keeps an antipolar shift halfway, as the Pbcn structure does. A second band to the same state, begun by the tetragonal structure, has a barrier of 53.5 meV per formula unit. So this route's other values aren't for the lowest way to that state.", "polarisation_uC_per_cm2": {"r²SCAN+rVV10": 52.0, "r²SCAN": 50.1, "PBEsol": 52.8, "LDA": 54.9}, "steepest_slope_as_a_field_there_and_back_MV_per_cm": {"r²SCAN+rVV10": [16.9, 13.9], "r²SCAN": [15.2, 10.9]}, "reversed_state's_energy_meV_per_formula_unit": {"r²SCAN+rVV10": 20.0, "r²SCAN": 19.9, "PBEsol": 18.9, "LDA": 20.7}, "no_field": "In PBEsol and LDA the band takes another way, or is too irregular for one.", "antipolar_shift_near_halfway_A": {"r²SCAN+rVV10": 0.34, "r²SCAN": 0.35, "PBEsol": 0.01, "LDA": 0.04}, "r²SCAN+rVV10": {"anions'_mean_travel_against_the_cations_A": 0.567, "effective_charge_of_an_anion_over_that_travel_e": -1.94, "images": {"charge_switched_uC_per_cm2": [0.0, 9.8, 20.9, 29.7, 37.3, 44.0, 49.4, 49.9, 56.5, 67.7, 80.2, 93.3, 104.0], "energy_meV_per_formula_unit": [0.0, 10.6, 36.7, 67.0, 92.4, 108.8, 116.8, 119.4, 114.9, 96.6, 61.8, 30.9, 20.0], "largest_force_left_eV_per_A": 0.07}}, "top": {"r²SCAN+rVV10": {"a_b_c_A": [5.631, 5.01, 5.191], "volume_per_cation_site_A3": 36.61, "by_element": {"Sc": {"coordination": 5.9, "bond_A": 2.1, "bader_charge_e": 2.12}, "Zr": {"coordination": 5.7, "bond_A": 2.093, "bader_charge_e": 2.69}, "O": {"coordination": 2.9, "bond_A": 2.091, "bader_charge_e": -1.35}, "H": {"coordination": 2.9, "bond_A": 2.196, "bader_charge_e": -0.67}}, "mean_anion_shifts_from_fluorite_A": {"tetragonal_along_a": 0.534, "polar_along_c": 0.012, "antipolar_along_c": 0.345}}, "gap_eV": {"r²SCAN+rVV10": 4.81, "HSE06": 5.89}}}, "across the cation planes": {"motion": "The threefold oxygens go on through a plane of cations, by the Pbcm structure. That moves charge the opposite way to the other two routes.", "barrier_meV_per_formula_unit": {"r²SCAN+rVV10": 123.2, "r²SCAN": 134.8, "PBEsol": 127.7, "LDA": 124.7, "HSE06": 154.7}, "polarisation_uC_per_cm2": {"r²SCAN+rVV10": 65.4, "r²SCAN": 66.5, "PBEsol": 65.2, "LDA": 65.2}, "steepest_slope_as_a_field_there_and_back_MV_per_cm": {"r²SCAN+rVV10": [13.2, 13.3], "r²SCAN": [14.0, 14.0], "PBEsol": [13.8, 13.9], "LDA": [13.8, 13.9]}, "reversed_state's_energy_meV_per_formula_unit": {"r²SCAN+rVV10": -0.1, "r²SCAN": 0.0, "PBEsol": -0.1, "LDA": -0.1}, "r²SCAN+rVV10": {"anions'_mean_travel_against_the_cations_A": 0.707, "effective_charge_of_an_anion_over_that_travel_e": -1.95, "images": {"charge_switched_uC_per_cm2": [0.0, 8.6, 19.2, 32.7, 48.5, 65.4, 82.2, 98.0, 111.5, 122.2, 130.7], "energy_meV_per_formula_unit": [0.0, 7.9, 32.0, 69.6, 107.0, 123.1, 107.1, 69.8, 32.2, 7.9, -0.1], "largest_force_left_eV_per_A": 0.04}}, "top": {"r²SCAN+rVV10": {"a_b_c_A": [5.288, 5.001, 4.996], "volume_per_cation_site_A3": 33.03, "by_element": {"Sc": {"coordination": 6.0, "bond_A": 2.104, "bader_charge_e": 2.09}, "Zr": {"coordination": 6.1, "bond_A": 2.124, "bader_charge_e": 2.67}, "O": {"coordination": 3.1, "bond_A": 2.109, "bader_charge_e": -1.34}, "H": {"coordination": 2.1, "bond_A": 2.11, "bader_charge_e": -0.65}}, "mean_anion_shifts_from_fluorite_A": {"tetragonal_along_a": 0.367, "polar_along_c": 0.624, "antipolar_along_c": 0.624}}, "gap_eV": {"r²SCAN+rVV10": 4.52, "HSE06": 5.56}}}}, "easiest_uniform_route": {"r²SCAN+rVV10": "by the tetragonal structure", "r²SCAN": "by the tetragonal structure", "HSE06": "by the tetragonal structure", "note": "r²SCAN+rVV10 counts the second band with the layers changing roles. The other methods have only the first bands."}, "lowest_free_path_found": {"search": "PET-MAD relaxed 14 paths, towards 3 reversed states. The one that was kept, by its r²SCAN+rVV10 top, began as the route by the tetragonal structure, taken as a moving front. It has 2 high summits in PET-MAD, of which r²SCAN+rVV10 refined 1. No path began from the second, lower band with the layers changing roles, which might have led to a lower one.", "barrier_meV_per_formula_unit": {"r²SCAN+rVV10": 39.8, "r²SCAN": 39.5, "PBEsol": 38.7, "LDA": 35.1, "HSE06": 39.4}, "note": "Its rows of oxygen are in step at its top, as at a saddle of uniform reversal, though a single atom can lead the motion there.", "r²SCAN+rVV10": {"barrier_eV_per_cell": 1.27, "rows_of_oxygen_at_the_top": {"under a fifth of the way": 0, "on their way": 8, "over four fifths of the way": 0}}, "top": {"r²SCAN+rVV10": {"a_b_c_A": [5.228, 5.081, 5.09], "volume_per_cation_site_A3": 33.81, "by_element": {"Sc": {"coordination": 6.6, "bond_A": 2.138, "bader_charge_e": 2.11}, "Zr": {"coordination": 6.4, "bond_A": 2.138, "bader_charge_e": 2.69}, "O": {"coordination": 3.3, "bond_A": 2.137, "bader_charge_e": -1.35}, "H": {"coordination": 2.6, "bond_A": 2.134, "bader_charge_e": -0.64}}, "mean_anion_shifts_from_fluorite_A": {"tetragonal_along_a": 0.299, "polar_along_c": -0.12, "antipolar_along_c": -0.096}}, "gap_eV": {"r²SCAN+rVV10": 4.47, "HSE06": 5.5}}}, "changes": {"from": "ZrO2, stress-free", "the barrier to uniform reversal by the tetragonal structure, in meV per formula unit": {"r²SCAN+rVV10": -1.8, "r²SCAN": -0.8, "PBEsol": -2.2, "LDA": -3.3, "HSE06": -1.2, "methods_agree_on_the_sign": "too close to tell"}, "the barrier to uniform reversal with the layers changing roles, in meV per formula unit": {"r²SCAN+rVV10": 10.2, "r²SCAN": 10.9, "HSE06": 13.2, "methods_agree_on_the_sign": "yes among these, but there is no value in PBEsol and LDA", "note": "The other case's record lists a doubt on this."}, "the barrier to uniform reversal across the cation planes, in meV per formula unit": {"r²SCAN+rVV10": -5.9, "r²SCAN": -7.6, "PBEsol": -7.1, "LDA": -6.0, "HSE06": -9.1, "methods_agree_on_the_sign": "yes"}, "the barrier on the lowest free path found, in meV per formula unit": {"r²SCAN+rVV10": -2.4, "r²SCAN": -1.3, "PBEsol": -2.9, "LDA": -3.2, "HSE06": -1.5, "methods_agree_on_the_sign": "too close to tell"}, "the polarisation that reverses by the tetragonal structure, in μC/cm²": {"r²SCAN+rVV10": -2.7, "r²SCAN": -2.4, "PBEsol": -2.8, "LDA": -2.9, "methods_agree_on_the_sign": "yes"}, "the polarisation that reverses across the cation planes, in μC/cm²": {"r²SCAN+rVV10": -1.1, "r²SCAN": -1.3, "PBEsol": -1.0, "LDA": -0.9, "methods_agree_on_the_sign": "yes"}}, "r²SCAN+rVV10_structure_at_the_top_by_the_tetragonal_structure": {"cell_A": [[10.458, 0.0, 0.0], [0.0, 10.163, 0.0], [0.0, 0.0, 10.182]], "fractional_positions": {"Sc": "0.9912 0.0099 0.0348; 0.2543 0.5096 0.2838", "Zr": "0.9958 0.0028 0.5269; 0.0070 0.2452 0.2768; 0.0082 0.2448 0.7795; 0.9913 0.5042 0.0299; 0.9972 0.4976 0.5204; 0.0091 0.7472 0.2748; 0.0116 0.7433 0.7722; 0.2552 0.0027 0.2760; 0.2565 0.9997 0.7752; 0.2366 0.2398 0.0229; 0.2418 0.2507 0.5244; 0.2583 0.5038 0.7793; 0.2381 0.7436 0.0309; 0.2460 0.7466 0.5259; 0.4908 0.0063 0.0277; 0.4938 0.0033 0.5268; 0.5052 0.2445 0.2808; 0.5047 0.2499 0.7759; 0.4947 0.5086 0.0234; 0.4927 0.5017 0.5229; 0.5047 0.7443 0.2776; 0.5103 0.7496 0.7732; 0.7574 0.0031 0.2748; 0.7549 0.0073 0.7714; 0.7402 0.2446 0.0261; 0.7454 0.2495 0.5245; 0.7544 0.5042 0.2784; 0.7607 0.5054 0.7760; 0.7410 0.7465 0.0313; 0.7494 0.7483 0.5257", "O": "0.1414 0.1159 0.1516; 0.1048 0.1181 0.3999; 0.1478 0.1182 0.6490; 0.1048 0.1149 0.9014; 0.0846 0.3563 0.1248; 0.1534 0.3669 0.3840; 0.0884 0.3611 0.6319; 0.1632 0.3580 0.8772; 0.1405 0.6131 0.1500; 0.1061 0.6219 0.4017; 0.1500 0.6199 0.6516; 0.1048 0.6124 0.8988; 0.0883 0.8596 0.1289; 0.1613 0.8644 0.3819; 0.0941 0.8647 0.6316; 0.1653 0.8535 0.8753; 0.3895 0.1426 0.1454; 0.3540 0.1333 0.3976; 0.3977 0.1325 0.6477; 0.3521 0.1310 0.8969; 0.4053 0.3884 0.3765; 0.3399 0.3873 0.6328; 0.4082 0.3859 0.8884; 0.3916 0.6271 0.1503; 0.3577 0.6363 0.4011; 0.4008 0.6307 0.6503; 0.3559 0.6344 0.8997; 0.3375 0.8906 0.1278; 0.4125 0.8907 0.3784; 0.3450 0.8853 0.6310; 0.4200 0.8923 0.8768; 0.6407 0.1158 0.1491; 0.6058 0.1157 0.3990; 0.6469 0.1218 0.6485; 0.6020 0.1202 0.8985; 0.5739 0.3593 0.1287; 0.6560 0.3622 0.3808; 0.5885 0.3643 0.6308; 0.6617 0.3652 0.8804; 0.6415 0.6158 0.1499; 0.6058 0.6165 0.3988; 0.6514 0.6215 0.6486; 0.6064 0.6200 0.8990; 0.5856 0.8601 0.1290; 0.6628 0.8595 0.3795; 0.5969 0.8683 0.6326; 0.6750 0.8629 0.8801; 0.8892 0.1394 0.1517; 0.8547 0.1294 0.4010; 0.8971 0.1311 0.6491; 0.8532 0.1288 0.8995; 0.8293 0.3947 0.1253; 0.9041 0.3841 0.3799; 0.8385 0.3882 0.6298; 0.9131 0.3915 0.8787; 0.8913 0.6357 0.1491; 0.8556 0.6303 0.3981; 0.9030 0.6286 0.6456; 0.8576 0.6451 0.8949; 0.8380 0.8930 0.1234; 0.9101 0.8856 0.3830; 0.8480 0.8815 0.6412", "H": "0.3255 0.3917 0.1259; 0.9251 0.8949 0.8741"}}, "notes_on_the_results": {"doubts": ["In PBEsol the band with the layers changing roles settled on another way than in r²SCAN+rVV10, so its top (51.8 meV per formula unit) isn't counted as this route's barrier.", "In LDA the band with the layers changing roles settled on another way than in r²SCAN+rVV10, so its top (51.7 meV per formula unit) isn't counted as this route's barrier.", "In r²SCAN+rVV10 the band with the layers changing roles turns sharply at its highest image, which thus wasn't climbing when the band ended. So that barrier is only that image's height, and may be no saddle's."]}, "run_times": ["tighter r²SCAN+rVV10 relaxations of the phases in our DFT code, 12 runs (96 atoms): 48 to 97 s each on 8 vCPUs (AMD EPYC 9755).", "one route's r²SCAN+rVV10 relaxations and elastic bands in our DFT code, with starts and steps from PET-MAD, 4 runs (96 atoms): 580 to 770 s each on 8 vCPUs (AMD EPYC 9755).", "a search for paths with PET-MAD, and its r²SCAN+rVV10 saddles in our DFT code, 2 runs (96 atoms): 913 to 1,480 s each on 16 vCPUs (Intel Xeon 6975P-C).", "r²SCAN+rVV10 single points in our DFT code, with a search for lower electronic states and Bader charges (96 atoms): 1,842 s on 8 vCPUs (AMD EPYC 9755).", "the phases, bands and saddle relaxed again in r²SCAN, in our DFT code, with steps from PET-MAD (96 atoms): 1,492 s on 8 vCPUs (AMD EPYC 9755).", "tighter r²SCAN relaxations of the phases in our DFT code (96 atoms): 197 s on 8 vCPUs (AMD EPYC 9755).", "r²SCAN single points in our DFT code, with a search for lower electronic states (96 atoms): 598 s on 8 vCPUs (AMD EPYC 9755).", "the phases, bands and saddle relaxed again in PBEsol, in our DFT code, with steps from PET-MAD (96 atoms): 1,541 s on 8 vCPUs (AMD EPYC 9755).", "tighter PBEsol relaxations of the phases in our DFT code (96 atoms): 120 s on 8 vCPUs (AMD EPYC 9755).", "PBEsol single points in our DFT code, with a search for lower electronic states (96 atoms): 180 s on 8 vCPUs (AMD EPYC 9755).", "the phases, bands and saddle relaxed again in LDA, in our DFT code, with steps from PET-MAD (96 atoms): 1,675 s on 8 vCPUs (AMD EPYC 9755).", "tighter LDA relaxations of the phases in our DFT code (96 atoms): 117 s on 8 vCPUs (AMD EPYC 9755).", "LDA single points in our DFT code, with a search for lower electronic states (96 atoms): 140 s on 8 vCPUs (AMD EPYC 9755).", "HSE06 single points in our DFT code, with a search for lower electronic states, 2 runs (96 atoms): 53 to 57 s each on one H100.", "r²SCAN+rVV10 single points in our DFT code, with a search for lower electronic states and Berry phases (96 atoms): 2,665 s on 8 vCPUs (AMD EPYC 9755).", "r²SCAN single points in our DFT code, with a search for lower electronic states and Berry phases (96 atoms): 1,991 s on 8 vCPUs (AMD EPYC 9755).", "PBEsol single points in our DFT code, with a search for lower electronic states and Berry phases (96 atoms): 443 s on 8 vCPUs (AMD EPYC 9755).", "LDA single points in our DFT code, with a search for lower electronic states and Berry phases (96 atoms): 374 s on 8 vCPUs (AMD EPYC 9755).", "r²SCAN+rVV10 single points in our DFT code, with a search for lower electronic states, 3 runs (96 atoms): 187 to 210 s each on 8 vCPUs (AMD EPYC 9755)."]}